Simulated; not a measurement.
{"formula": "Zr3ON", "space_group": "R-3", "property": "electric field gradients and quadrupole couplings", "method": {"name": "r²SCAN", "program": "dft", "known_error": "In our tests on 74 crystals, 83 quadrupole couplings of various elements lay typically 10% from the measured ones, and within 25% four times in five, though small ones can be far off."}, "notes": ["The gradients are for atoms at rest. Vzz is the tensor's principal value of largest size. A coupling is the size of eQVzz/h, for the isotope's tabulated quadrupole moment Q (Stone, IAEA, INDC(NDS)-0833, 2021)."], "caution": "Some of these results are doubtful; see the notes after them.", "structure": {"cell": {"a": 5.642, "c": 15.699}, "sites": [["Zr", "18f", 0.0034, 0.3406, 0.4183], ["O", "6c", 0, 0, 0.3386], ["N", "6c", 0, 0, 0.1629]], "relaxed_in": "r²SCAN", "starting_structure": "a calculated one from the Alexandria database"}, "values": {"sites": {"Zr": {"Vzz_1e21_V_per_m2": 6.11, "asymmetry": 0.37, "isotope": "91Zr", "quadrupole_coupling_size_MHz": 26.0, "highest_NQR_line_MHz": 7.61}, "O": {"Vzz_1e21_V_per_m2": -1.59, "asymmetry": 0.0, "isotope": "17O", "quadrupole_coupling_size_MHz": 0.986, "highest_NQR_line_MHz": 0.296}, "N": {"Vzz_1e21_V_per_m2": -0.85, "asymmetry": 0.0, "Vzz_axis": "along c", "isotope": "14N", "quadrupole_coupling_size_MHz": 0.422, "highest_NQR_line_MHz": 0.317}}}, "ground_state": {"method": "r²SCAN", "program": "dft", "energy_above_hull_meV_per_atom": 38, "magnetic_order": "none"}, "notes_on_the_results": {"notes": ["By Löwdin's projections, N's p orbital along the axis of Vzz holds 1.41 electrons, and the two across it 1.39 each on average. These counts move charge from anions to cations, so they compare only between sites with like neighbours, and to about 0.03 electron. In our tests an imbalance of under 0.2 electron followed the gradient poorly.", "At Zr and O, a coarser mesh of k-points may change the gradient by up to a quarter, or by 0.04 × 10²¹ V/m² where it is small."]}, "run_times": {"this_property": ["r²SCAN single point with electric field gradients, 2 runs (10 atoms): 10 s (11×11×11 k-mesh) and 17 s (15×15×15 k-mesh) on 16 vCPUs (AMD EPYC).", "r²SCAN single point (10 atoms, 9×9×9 k-mesh): 8 s on 16 vCPUs (AMD EPYC).", "Together these used 9.3 vCPU-minutes."]}}